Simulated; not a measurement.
{"material": "amorphous SiO₂/largely crystalline HfO₂ with an oxide layer of 50% Cs and 50% Gd", "family": "dipole layers between amorphous silica and largely crystalline hafnia", "design": {"dopant": "Gd", "codopant": "Cs", "share": 50}, "added_cations_1e14_per_cm2": {"Cs": 3.63, "Gd": 3.63}, "method": "Learned potentials made this structure. NEP89 quenched the two films, and PET-MAD relaxed them, and then, with every mass set to 25 u, melted the middle of the stack at 5000 K, held it at 3200 K for 4.5 ps, cooled it to 1400 K in 9 ps and then to 100 K, and relaxed it. r²SCAN in VASP at 420 eV (PAW, Γ point, dipole correction) then relaxed it for up to 12 steps, towards 0.12 eV/Å. Atoms tagged 0 stayed where the potentials put them, and those tagged 2 moved as one body. A threshold shift is the vacuum step of a blank, which is the same stack with a layer of HfO₂, less this stack's. The learned potential is poor for open 4f shells, so it melted Y in place of Gd, and only the DFT relaxation tells the two apart. There Gd is trivalent, with its 4f electrons held in the core, so their levels are left out of the gap. Our DFT code has no PAW file of Eu, Gd or Yb with 4f in the core, so VASP calculated these cells. The undoped ones are our DFT code's.", "check_against_measurements": "This method missed its check: for six elements, differences between mean shifts were 0.32 V off, where 0.25 was allowed and predicting no change gives 0.44. That supports a large change's direction, and not its size. The other quantities are unchecked. No measured shift was compared for Cs. Measured with Gd alone, in other stacks: about −0.35 V from a cap of unknown dose, though +0.11 V without the gate's silicon overlayer (Caraveo-Frescas et al., Applied Physics Letters, 2012).", "limits": "There is no silicon channel, gate metal or fixed charge, and the layer was put at the interface by hand. The potentials have no explicit long-range electrostatics. PET-MAD's energies favour large dipoles more than r²SCAN's do, so it probably exaggerates differences between layers. The slab's free faces can set its gap. The melt's height is fixed by an assumed volume for each oxide, which the added thickness mostly repeats.", "note": "This is one small glass. Its step scatters from glass to glass by 0.6 to 1.2 V, depending on the layer, so only the mean of many is a prediction. A state's shares are of its weight inside VASP's PAW spheres, and another division would give other shares.", "zero_of_the_shifts": "The blank only adds HfO₂ to HfO₂, which should shift nothing, yet its vacuum step lies 0.26 ± 0.05 V from that of the stack with no layer, for an unknown cause. So the zero of these shifts is unsure by about that much, and those from the blank were mostly more negative than the measured ones.", "threshold_shift_of_all_cells_V": {"mean": -1.103, "standard_error": 0.09, "cells": 126, "mean_from_the_stack_with_no_layer": -0.842}, "r2SCAN": {"vacuum_step_hafnia_less_silica_eV": -1.641, "slab_gap_eV": 3.827, "highest_filled_state_shares": {"O": 0.98, "Si": 0.01, "Hf": 0.0, "Gd": 0.01, "Cs": 0.0}, "lowest_empty_state_shares": {"O": 0.14, "Si": 0.0, "Hf": 0.86, "Gd": 0.0, "Cs": 0.0}, "threshold_shift_V": 0.673, "largest_force_left_eV_per_angstrom": 0.172, "dopants": {"Cs": {"effective_coordination_number": 5.83, "oxygen_bond_angstrom": 3.13, "share_of_its_oxygens_on_Si": 0.73, "share_of_its_oxygens_on_Hf": 0.27}, "Gd": {"effective_coordination_number": 5.73, "oxygen_bond_angstrom": 2.292, "share_of_its_oxygens_on_Si": 0.36, "share_of_its_oxygens_on_Hf": 0.68}}, "Si_O_Si_bridges": 44, "oxygens_on_one_Si": 8, "O_O_bonds": 0}, "structure_from_the_learned_potentials": {"cell_angstrom": [10.5, 10.5, 30.0], "elements": "O O O Si O O Si O O Si Si Si O O Si Si O Si O Si O Si Si Si O O Si O Si O O O Si Si O O Si O O Si O O Si O O O O O O O O O O Si O Si Si O O Si O O O O O O O O Si O O O O Hf Hf O O O O O O O O Hf Hf O O Hf O O O Hf O O O O Hf Hf O O O O Hf O Hf O O O Hf O Hf Hf O O O O O Hf Hf Hf O O O Hf Hf O O Hf O Hf O O O Hf O Hf O O O O Hf O Hf O O O O Gd Gd Cs O O O Cs Gd Gd Cs Cs O O", "tags": "0110111100111100010000100000110111010111101111010000110011100111100010102121122122212112121111111122221112222122121112211221221112222211211222111111111111111111", "positions_angstrom": [[9.99, 1.163, 5.377], [6.902, 0.975, 11.301], [4.23, 5.579, 12.607], [6.334, 0.602, 7.166], [10.189, 8.074, 9.311], [7.59, 5.31, 12.424], [8.357, 4.025, 11.822], [0.468, 9.126, 11.446], [8.33, 4.993, 7.869], [7.31, 4.896, 9.133], [10.415, 1.699, 9.268], [4.202, 8.686, 9.809], [8.385, 9.527, 10.481], [0.522, 2.75, 10.351], [10.016, 8.405, 7.757], [2.273, 7.023, 6.987], [2.165, 5.665, 6.088], [7.472, 6.667, 11.52], [5.89, 4.426, 8.453], [10.462, 2.546, 6.166], [2.137, 4.033, 8.158], [7.879, 7.685, 5.943], [3.647, 4.226, 11.848], [8.198, 4.75, 6.252], [9.816, 9.944, 7.256], [5.176, 10.099, 6.614], [4.969, 8.501, 6.836], [7.59, 0.715, 6.148], [7.502, 1.261, 12.841], [7.167, 6.288, 9.964], [8.616, 7.689, 7.381], [6.12, 1.344, 13.773], [0.772, 4.085, 11.216], [9.625, 8.548, 10.74], [2.608, 6.528, 8.512], [7.918, 3.875, 10.266], [9.007, 10.452, 5.931], [3.571, 4.622, 10.256], [4.141, 7.351, 10.742], [7.693, 0.377, 9.967], [2.325, 0.392, 11.682], [3.49, 7.952, 6.392], [4.614, 7.179, 12.284], [8.941, 7.374, 11.642], [8.863, 1.448, 9.64], [4.775, 3.427, 15.096], [8.546, 9.016, 5.18], [9.932, 4.352, 12.069], [6.987, 0.029, 8.531], [0.841, 7.789, 7.036], [8.214, 6.169, 5.409], [1.482, 3.083, 5.805], [4.923, 9.89, 10.562], [5.074, 1.846, 15.017], [6.249, 7.796, 6.098], [5.566, 3.624, 7.054], [2.4, 5.157, 9.297], [6.271, 7.439, 12.232], [0.756, 0.351, 9.484], [2.477, 4.132, 6.573], [10.492, 2.224, 7.748], [8.056, 2.799, 12.798], [4.068, 8.233, 13.326], [2.613, 9.122, 9.632], [4.358, 2.832, 12.063], [5.664, 2.043, 7.366], [4.088, 3.887, 6.426], [4.992, 8.235, 8.425], [1.616, 9.999, 10.575], [6.736, 4.058, 6.005], [1.052, 5.313, 10.205], [9.41, 3.754, 5.822], [3.581, 0.348, 22.807], [1.414, 8.988, 19.178], [2.169, 5.605, 23.292], [5.089, 3.671, 18.994], [4.918, 9.192, 20.851], [8.789, 2.106, 24.771], [8.791, 9.102, 24.772], [2.432, 5.615, 21.231], [1.054, 0.355, 23.006], [6.305, 3.856, 23.007], [0.732, 9.106, 24.818], [6.293, 5.566, 19.209], [10.085, 0.354, 24.399], [0.058, 7.37, 19.381], [2.62, 7.119, 19.172], [2.17, 9.104, 23.292], [7.633, 3.834, 19.094], [8.79, 5.606, 24.774], [10.243, 9.968, 19.496], [9.063, 3.804, 20.569], [7.684, 2.163, 21.144], [4.982, 0.592, 19.011], [7.655, 5.575, 21.099], [5.597, 1.45, 16.507], [3.886, 7.378, 20.788], [8.946, 0.4, 20.613], [8.833, 7.349, 22.814], [3.54, 9.102, 24.765], [8.833, 0.35, 22.815], [0.731, 2.106, 24.819], [3.786, 0.391, 20.69], [7.625, 0.541, 19.114], [1.125, 5.629, 19.666], [6.306, 0.357, 23.006], [3.58, 3.852, 22.808], [1.052, 3.855, 23.004], [4.833, 7.355, 24.393], [10.161, 5.508, 21.026], [7.421, 9.106, 23.299], [2.168, 2.106, 23.291], [0.05, 4.016, 18.982], [5.979, 2.105, 24.82], [7.954, 9.042, 21.068], [4.987, 5.556, 20.847], [10.188, 2.035, 20.43], [4.832, 0.354, 24.392], [10.085, 3.854, 24.398], [1.432, 2.378, 19.17], [2.565, 4.115, 19.182], [1.054, 7.354, 23.005], [6.306, 7.356, 23.008], [3.881, 3.856, 20.736], [4.833, 3.854, 24.392], [5.98, 5.604, 24.82], [5.415, 5.703, 17.357], [3.876, 7.324, 17.466], [5.08, 8.936, 17.13], [7.42, 2.106, 23.298], [3.538, 2.103, 24.762], [3.54, 5.606, 24.763], [0.733, 5.604, 24.818], [10.085, 7.354, 24.397], [2.435, 2.22, 21.034], [8.866, 7.192, 20.611], [3.582, 7.35, 22.807], [5.002, 2.104, 21.036], [2.357, 9.006, 21.063], [8.83, 3.853, 22.815], [7.42, 5.606, 23.3], [5.979, 9.107, 24.82], [6.36, 2.122, 19.504], [5.101, 7.333, 19.179], [2.846, 5.912, 16.543], [3.796, 0.867, 14.717], [2.333, 0.387, 19.224], [3.827, 4.053, 16.977], [4.366, 0.64, 12.224], [0.718, 1.447, 13.903], [7.668, 7.14, 19.002], [8.545, 0.265, 13.424], [2.013, 4.035, 12.271], [1.538, 7.0, 13.99], [3.708, 0.289, 17.084], [6.328, 9.165, 19.056], [7.573, 4.316, 15.608], [6.855, 8.85, 14.821], [2.368, 8.912, 17.373], [2.353, 2.221, 17.366]]}, "structure_after_r2SCAN": {"cell_angstrom": [10.5, 10.5, 30.0], "elements": "O O O Si O O Si O O Si Si Si O O Si Si O Si O Si O Si Si Si O O Si O Si O O O Si Si O O Si O O Si O O Si O O O O O O O O O O Si O Si Si O O Si O O O O O O O O Si O O O O Hf Hf O O O O O O O O Hf Hf O O Hf O O O Hf O O O O Hf Hf O O O O Hf O Hf O O O Hf O Hf Hf O O O O O Hf Hf Hf O O O Hf Hf O O Hf O Hf O O O Hf O Hf O O O O Hf O Hf O O O O Gd Gd Cs O O O Cs Gd Gd Cs Cs O O", "tags": "0110111100111100010000100000110111010111101111010000110011100111100010102121122122212112121111111122221112222122121112211221221112222211211222111111111111111111", "positions_angstrom": [[9.99, 1.163, 5.377], [6.937, 0.942, 11.266], [4.346, 5.447, 12.578], [6.334, 0.602, 7.166], [10.201, 8.04, 9.304], [7.679, 5.27, 12.415], [8.423, 3.977, 11.791], [0.481, 9.133, 11.41], [8.33, 4.993, 7.869], [7.31, 4.896, 9.133], [10.46, 1.654, 9.246], [4.231, 8.61, 9.832], [8.371, 9.461, 10.432], [0.59, 2.684, 10.334], [10.016, 8.405, 7.757], [2.273, 7.023, 6.987], [2.165, 5.665, 6.088], [7.499, 6.637, 11.535], [5.89, 4.426, 8.453], [10.462, 2.546, 6.166], [2.137, 4.033, 8.158], [7.879, 7.685, 5.943], [3.738, 4.159, 11.769], [8.198, 4.75, 6.252], [9.816, 9.944, 7.256], [5.176, 10.099, 6.614], [4.969, 8.501, 6.836], [7.59, 0.715, 6.148], [7.617, 1.181, 12.77], [7.167, 6.275, 9.984], [8.616, 7.689, 7.381], [6.309, 1.184, 13.785], [0.844, 4.008, 11.2], [9.636, 8.531, 10.726], [2.608, 6.528, 8.512], [7.957, 3.862, 10.241], [9.007, 10.452, 5.931], [3.609, 4.632, 10.209], [4.158, 7.297, 10.793], [7.724, 0.339, 9.942], [2.392, 0.359, 11.63], [3.49, 7.952, 6.392], [4.634, 7.069, 12.336], [8.964, 7.364, 11.653], [8.923, 1.388, 9.656], [4.817, 3.23, 14.82], [8.546, 9.016, 5.18], [10.005, 4.27, 12.06], [6.987, 0.029, 8.531], [0.841, 7.789, 7.036], [8.214, 6.169, 5.409], [1.482, 3.083, 5.805], [5.006, 9.785, 10.571], [5.208, 1.689, 14.936], [6.249, 7.796, 6.098], [5.566, 3.624, 7.054], [2.413, 5.155, 9.288], [6.292, 7.373, 12.282], [0.821, 0.311, 9.418], [2.477, 4.132, 6.573], [10.492, 2.224, 7.748], [8.108, 2.74, 12.752], [4.019, 7.993, 13.451], [2.652, 9.06, 9.64], [4.504, 2.788, 11.873], [5.664, 2.043, 7.366], [4.088, 3.887, 6.426], [4.992, 8.235, 8.425], [1.653, 9.972, 10.539], [6.736, 4.058, 6.005], [1.082, 5.277, 10.226], [9.41, 3.754, 5.822], [3.261, -0.03, 22.198], [1.09, 8.627, 18.596], [1.849, 5.227, 22.683], [4.768, 3.379, 18.43], [4.557, 8.807, 20.319], [8.47, 1.728, 24.163], [8.471, 8.724, 24.164], [2.083, 5.266, 20.633], [0.734, -0.022, 22.398], [5.985, 3.479, 22.398], [0.412, 8.728, 24.21], [5.943, 5.198, 18.689], [9.765, -0.023, 23.79], [-0.258, 7.017, 18.817], [2.291, 6.762, 18.56], [1.85, 8.727, 22.683], [7.309, 3.491, 18.481], [8.47, 5.229, 24.165], [9.932, 9.618, 18.915], [8.716, 3.418, 19.951], [7.365, 1.793, 20.508], [4.658, 0.149, 18.473], [7.315, 5.206, 20.507], [5.616, 1.414, 16.49], [3.526, 6.998, 20.197], [8.618, 0.055, 20.014], [8.513, 6.972, 22.206], [3.22, 8.725, 24.156], [8.513, -0.028, 22.207], [0.411, 1.728, 24.211], [3.474, 0.029, 20.117], [7.342, 0.168, 18.499], [0.8, 5.263, 19.068], [5.986, -0.02, 22.398], [3.26, 3.474, 22.2], [0.732, 3.477, 22.395], [4.513, 6.977, 23.785], [9.815, 5.126, 20.4], [7.101, 8.728, 22.691], [1.848, 1.728, 22.682], [-0.271, 3.647, 18.379], [5.659, 1.727, 24.211], [7.651, 8.668, 20.47], [4.639, 5.185, 20.303], [9.868, 1.674, 19.83], [4.512, -0.024, 23.783], [9.765, 3.476, 23.789], [1.101, 2.009, 18.607], [2.234, 3.732, 18.627], [0.735, 6.976, 22.397], [5.986, 6.979, 22.4], [3.575, 3.464, 20.153], [4.513, 3.477, 23.784], [5.66, 5.227, 24.212], [5.065, 5.419, 16.829], [3.611, 6.989, 16.874], [4.815, 8.601, 16.614], [7.1, 1.728, 22.69], [3.218, 1.725, 24.153], [3.22, 5.228, 24.155], [0.413, 5.226, 24.21], [9.765, 6.976, 23.789], [2.115, 1.847, 20.464], [8.555, 6.807, 20.021], [3.262, 6.973, 22.198], [4.686, 1.735, 20.354], [2.004, 8.616, 20.475], [8.51, 3.476, 22.207], [7.1, 5.228, 22.692], [5.66, 8.729, 24.211], [6.024, 1.739, 18.714], [4.773, 6.961, 18.644], [2.497, 5.618, 15.983], [3.964, 0.698, 14.536], [2.015, 0.022, 18.667], [3.479, 3.769, 16.466], [4.462, 0.636, 12.146], [0.756, 1.386, 13.811], [7.368, 6.732, 18.416], [8.698, 0.169, 13.247], [2.114, 3.934, 12.221], [1.297, 6.957, 13.608], [3.403, -0.096, 16.603], [6.039, 8.774, 18.577], [7.456, 4.468, 15.346], [7.066, 8.766, 14.763], [2.054, 8.589, 16.798], [1.985, 1.864, 16.803]]}, "run_times": ["melt and quench of 2 cells with the learned potential PET-MAD, 64 runs (160 atoms): 2,176 to 5,678 s each on 4 vCPUs (AMD EPYC, Intel Xeon).", "r²SCAN relaxation in VASP, 126 runs (160 atoms): 1,190 to 7,216 s each on 16 vCPUs (AMD EPYC, Intel Xeon).", "HSE06 single point in VASP, 4 runs (160 atoms): 1,273 to 1,780 s each on 16 vCPUs (AMD EPYC, Intel Xeon)."]}